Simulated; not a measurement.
{"formula": "TaNi3S4", "space_group": "P-43m", "property": "electric field gradients and quadrupole couplings", "method": {"name": "r²SCAN", "program": "our DFT code", "known_error": "These runs use our DFT code's usual PAW data, as the ground state did."}, "notes": ["The gradients are for atoms at rest. Vzz is the tensor's principal value of largest size. A coupling is the size of eQVzz/h, for the isotope's tabulated quadrupole moment Q (Stone, IAEA, INDC(NDS)-0833, 2021).", "Spin–orbit coupling is left out, which can move the gradients at and beside Ta. In our tests it moved some heavy elements' by next to nothing, and Bi's in Bi₂Se₃ by over half.", "The gradients are those of the magnetic state, whose order, uneven filling of the orbitals or slight distortion can give a site a gradient or an asymmetry that the structure's symmetry forbids. Where it makes a site's atoms differ, the largest is given. An NQR line leaves out the hyperfine field of that order, which would split it.", "The remaining notes are on the crystal's structure and ground state.", "Without a U, r²SCAN can turn an insulating sulfide or selenide with moments into a metal, as r²SCAN did GaV₄S₈ in our tests, though most such metals had no gap in HSE06 either.", "r²SCAN can give a metal moments that are too large, or that the real one lacks, and can choose the wrong order."], "caution": "Some of these results are doubtful; see the notes after them.", "values": {"sites": {"Ni": {"Vzz_1e21_V_per_m2": 3.02, "asymmetry": 0.0, "isotope": "61Ni", "quadrupole_coupling_size_MHz": 11.8, "highest_NQR_line_MHz": 5.91}, "Ta": {"Vzz_1e21_V_per_m2": 0.0}, "S": {"Vzz_1e21_V_per_m2": -6.62, "asymmetry": 0.0, "Vzz_axis": "along ⟨111⟩ (towards a neighbouring Ta)", "isotope": "33S", "quadrupole_coupling_size_MHz": 11.1, "highest_NQR_line_MHz": 5.56}}}, "structure": {"cell": {"a": 5.349}, "sites": [["Ni", "3c", 0, 0.5, 0.5], ["Ta", "1b", 0.5, 0.5, 0.5], ["S", "4e", 0.2513, 0.2513, 0.2513]], "relaxed_in": "r²SCAN", "starting_structure": "a calculated one from the Alexandria database"}, "ground_state": {"method": "r²SCAN", "program": "our DFT code", "energy_above_hull_meV_per_atom": 104, "magnetic_order": "ferromagnetic"}, "notes_on_the_results": {"notes": ["Among the atoms of S, Vzz lies along 4 different directions.", "By Löwdin's projections in our DFT code, S's p orbital along the axis of Vzz holds 1.56 electrons, and the two across it 1.51 each on average. These counts move charge from anions to cations, so they compare only between sites with like neighbours, and to about 0.03 electron. In our tests an imbalance of under 0.2 electron followed the gradient poorly.", "The gradient at Ni is less sure than the known error says. In our repeats of gradients over 0.3 × 10²¹ V/m² that passed our other checks, our DFT code's and VASP's sizes differed by over a quarter at 17 of 48 sites of Ni, against 4% of the sites of most other elements.", "At Ni, a coarser mesh of k-points may change the gradient by up to a quarter, or by 0.04 × 10²¹ V/m² where it is small."]}, "run_times": {"this_property": ["Our DFT code, r²SCAN single point with electric field gradients (8 atoms, 2,916 k-points, spin-polarised): 70 s on 4 vCPUs (Intel Xeon).", "Our DFT code, r²SCAN single point with electric field gradients on a coarser k-mesh as a check (8 atoms, 1,372 k-points, spin-polarised): 45 s on 4 vCPUs (Intel Xeon).", "Our DFT code, r²SCAN single point (8 atoms, 256 k-points, spin-polarised): 34 s on 4 vCPUs (Intel Xeon).", "Together these used 9.9 vCPU-minutes."]}}